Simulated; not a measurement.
{"material": "amorphous In₅₆Sn₃₀Ga₁₄ oxide", "family": "amorphous oxide semiconductors", "design": {"base": "In", "second": "Sn", "second_percent": 30, "third": "Ga", "third_percent": 14, "fourth": null, "fourth_percent": 0}, "nominal_atomic_percent": {"Ga": 5.28, "In": 21.13, "O": 62.26, "Sn": 11.32}, "method": "One cell of this glass, which learned potentials quenched from the melt and DFT then relaxed. One cell's values scatter about the glass's. Springs kept the hot anions from pairing. So fast a quench leaves more disorder than a real glass has, and the composition may really crystallise or unmix. VASP then calculated the cells in r²SCAN+rVV10 at one k-point, without spin. A cell counts as relaxed if no force is over 0.15 eV/Å. A learned potential proposes how the ions follow a strain or a field, and directions in which it slides are pinned. That can leave one cell's modulus a fifth too high. The moduli are Voigt's averages, an upper bound. Neighbours are counted within 1.32 times the cation's usual distance to its three nearest anions, and their means are over the cations. The mean bond length averages each kind of bond's median. The formation energy is from the elements' crystals and molecules, whose runs had their own cutoff and k-meshes, with no correction. The electrons' responses are plain r²SCAN's. ε∞ is from our DFT code, by perturbation theory on a 3×3×3 mesh, with the cells as VASP had relaxed them. The ions' part of κ is VASP's, with Born charges from a finite field at one k-point. The spectrum is VASP's, of independent electrons on a 3×3×3 mesh, with the empty bands raised by HSE06's shift. Tauc's line is fitted where α is 30,000 to 200,000 per cm, and no gap is given where it ends well below the cells' lowest transitions. The index is at 633 nm, from our DFT code's ε∞, with that spectrum's dispersion.", "check_against_measurements": {"summary": "Against measurements on dense films and bulk glasses of oxides and oxynitrides, this method's mean error, and its root-mean-square error in a change, were: density 1% low and 5% (45 cases); Young's modulus 18% low and 21% (29 cases); index 1% high and 3% (34 cases); dielectric constant κ 3% low and 37% (76 cases); Tauc gap 13% low and 23% (31 cases, and 1 with no value). Over amorphous materials of all sorts, they were 1% high and 2% for 50 bond lengths, and 1% high and 13% for 53 coordination numbers. No formation energy or thermal conductivity was compared. Those cases had ε∞ from VASP's finite field at one k-point, so the index and κ with our DFT code's ε∞ haven't been compared with measurements.", "properties": {"density": {"bar": "met", "least_change_taken_as_resolved": "12%"}, "Young's modulus": {"bar": "missed, with an error in a change of 21% (23% among films), against a bar of 11% and 64% for predicting no change", "least_change_taken_as_resolved": "26%"}, "refractive index": {"bar": "missed, with an error in a change of 4.1% among films, against a bar of 3.5% and 19% for predicting no change", "least_change_taken_as_resolved": "7%"}, "dielectric constant κ": {"bar": "missed, with an error in a change of 37% (45% among films), against a bar of 15% and 90% for predicting no change", "least_change_taken_as_resolved": "57%"}, "mean bond length": {"bar": "missed, with an error in a change of 2.7% among films, against a bar of 2% and 22% for predicting no change", "least_change_taken_as_resolved": "4%"}, "mean coordination number": {"bar": "missed, with an error in a change of 13% (15% among films), against a bar of 10% and 69% for predicting no change", "least_change_taken_as_resolved": "17%"}}}, "atoms_in_the_cell": {"Ga": 5, "In": 21, "O": 61, "Sn": 11}, "density_g_per_cm3": 6.632, "youngs_modulus_gpa": 108.973, "mean_coordination": 5.595, "mean_bond_length_angstrom": 2.102, "formation_energy_ev_per_atom": -1.809, "static_dielectric_constant": 14.383, "refractive_index": 2.149, "bulk_modulus_gpa": 123.926, "shear_modulus_gpa": 40.258, "electronic_dielectric_constant": 4.359, "hse06_gap_between_levels_at_gamma_ev": 2.187, "failures": [], "structure_from_the_learned_potential": {"cubic_cell_side_angstrom": 10.829, "positions_angstrom": {"Ga": [[9.183, 1.868, 7.098], [0.434, 7.24, 8.005], [1.197, 9.156, 10.441], [6.152, 6.9, 9.858], [5.952, 2.007, 8.001]], "In": [[9.817, 10.068, 1.959], [8.011, 0.276, 10.356], [1.501, 0.282, 4.333], [5.741, 9.83, 7.708], [2.324, 8.38, 2.589], [2.152, 5.934, 10.558], [1.532, 3.889, 7.31], [2.95, 0.717, 7.434], [10.563, 9.918, 7.27], [4.0, 10.639, 0.024], [2.517, 5.754, 4.701], [8.012, 7.458, 7.531], [4.716, 0.031, 3.333], [3.13, 8.085, 7.772], [4.429, 2.763, 5.051], [6.701, 8.582, 1.996], [5.495, 7.703, 5.086], [9.299, 7.436, 10.783], [4.628, 5.84, 2.133], [9.47, 4.731, 8.793], [7.441, 2.07, 2.891]], "O": [[7.055, 1.79, 0.816], [9.384, 5.679, 4.21], [3.925, 7.033, 3.825], [7.639, 2.839, 7.676], [0.405, 5.484, 7.968], [3.264, 1.653, 0.952], [8.963, 5.921, 1.474], [0.853, 10.395, 9.161], [5.978, 4.982, 9.464], [9.888, 0.704, 0.469], [8.996, 3.498, 2.611], [6.552, 0.474, 8.95], [3.779, 10.074, 8.851], [0.653, 2.045, 3.482], [0.365, 9.528, 3.454], [6.857, 4.087, 4.299], [9.555, 8.473, 5.766], [7.083, 8.904, 6.266], [3.582, 4.222, 3.605], [6.248, 9.449, 3.908], [9.796, 8.236, 8.529], [5.0, 0.917, 6.833], [1.702, 7.663, 9.409], [6.692, 8.397, 8.915], [5.881, 7.093, 0.804], [8.707, 5.53, 7.008], [3.022, 6.924, 1.275], [2.14, 1.82, 9.041], [2.945, 4.523, 8.994], [5.432, 3.643, 6.816], [0.042, 5.647, 10.548], [10.819, 8.489, 0.82], [8.727, 3.633, 10.43], [4.376, 6.892, 9.009], [6.147, 6.155, 6.572], [1.175, 6.96, 3.67], [3.143, 4.291, 0.932], [6.473, 6.772, 3.339], [3.081, 9.773, 3.894], [9.121, 3.062, 5.565], [4.384, 8.881, 6.407], [8.706, 8.489, 3.22], [6.288, 4.4, 1.687], [5.363, 10.198, 1.447], [8.522, 0.335, 3.29], [3.138, 5.925, 6.693], [1.223, 0.317, 6.376], [5.124, 2.559, 9.669], [9.1, 0.244, 6.141], [1.268, 8.318, 6.813], [1.016, 4.464, 5.349], [8.134, 6.344, 9.529], [9.384, 0.704, 8.657], [8.172, 9.267, 0.623], [10.576, 2.871, 8.101], [0.744, 2.938, 0.171], [0.744, 4.395, 2.5], [5.877, 1.573, 4.094], [2.367, 9.721, 0.878], [3.2, 1.572, 3.706], [2.924, 2.643, 6.496]], "Sn": [[10.435, 3.746, 4.181], [3.202, 2.955, 10.261], [7.39, 4.326, 6.184], [7.762, 5.323, 2.947], [10.243, 7.577, 4.148], [10.183, 4.249, 0.999], [4.66, 5.272, 7.833], [0.164, 1.443, 9.719], [6.687, 3.556, 10.735], [8.143, 9.851, 4.81], [2.307, 2.954, 2.449]]}}, "structure_relaxed_by_dft": {"cubic_cell_side_angstrom": 10.808, "positions_angstrom": {"Ga": [[9.162, 1.86, 7.083], [0.417, 7.228, 7.992], [1.203, 9.147, 10.423], [6.149, 6.88, 9.832], [5.931, 2.014, 7.989]], "In": [[9.809, 10.051, 1.956], [7.998, 0.26, 10.334], [1.497, 0.281, 4.331], [5.721, 9.817, 7.692], [2.288, 8.371, 2.57], [2.165, 5.931, 10.524], [1.531, 3.885, 7.286], [2.94, 0.709, 7.42], [10.527, 9.896, 7.249], [3.997, 10.648, 0.011], [2.513, 5.75, 4.688], [7.996, 7.452, 7.507], [4.698, 0.037, 3.31], [3.111, 8.069, 7.751], [4.441, 2.749, 5.058], [6.688, 8.564, 1.983], [5.468, 7.692, 5.068], [9.286, 7.42, 10.761], [4.608, 5.832, 2.117], [9.447, 4.711, 8.769], [7.428, 2.065, 2.879]], "O": [[7.052, 1.772, 0.809], [9.358, 5.658, 4.206], [3.906, 7.027, 3.801], [7.636, 2.858, 7.683], [0.401, 5.468, 7.943], [3.265, 1.677, 1.003], [8.951, 5.911, 1.472], [0.841, 10.366, 9.124], [5.958, 4.949, 9.444], [9.89, 0.697, 0.464], [8.986, 3.485, 2.596], [6.545, 0.481, 8.929], [3.771, 10.045, 8.829], [0.649, 2.034, 3.467], [0.354, 9.507, 3.47], [6.831, 4.076, 4.292], [9.51, 8.434, 5.774], [7.048, 8.894, 6.247], [3.594, 4.214, 3.611], [6.22, 9.436, 3.887], [9.762, 8.23, 8.539], [4.994, 0.915, 6.801], [1.699, 7.655, 9.381], [6.682, 8.398, 8.898], [5.875, 7.063, 0.806], [8.705, 5.528, 6.981], [3.017, 6.947, 1.248], [2.17, 1.757, 9.08], [2.939, 4.504, 8.973], [5.425, 3.635, 6.812], [0.05, 5.651, 10.523], [0.011, 8.462, 0.842], [8.722, 3.612, 10.414], [4.363, 6.881, 8.997], [6.134, 6.141, 6.565], [1.157, 6.936, 3.652], [3.166, 4.313, 0.94], [6.464, 6.76, 3.345], [3.067, 9.753, 3.87], [9.101, 3.052, 5.549], [4.361, 8.867, 6.388], [8.684, 8.471, 3.216], [6.279, 4.379, 1.681], [5.362, 10.182, 1.426], [8.511, 0.337, 3.274], [3.127, 5.917, 6.682], [1.198, 0.335, 6.37], [5.093, 2.539, 9.67], [9.061, 0.242, 6.111], [1.246, 8.3, 6.775], [1.025, 4.435, 5.324], [8.11, 6.319, 9.508], [9.358, 0.694, 8.635], [8.169, 9.242, 0.616], [10.574, 2.854, 8.087], [0.756, 2.941, 0.153], [0.762, 4.386, 2.493], [5.885, 1.552, 4.097], [2.363, 9.749, 0.88], [3.198, 1.574, 3.74], [2.935, 2.639, 6.514]], "Sn": [[10.415, 3.724, 4.163], [3.182, 2.959, 10.267], [7.379, 4.328, 6.17], [7.741, 5.311, 2.935], [10.212, 7.553, 4.155], [10.179, 4.247, 0.993], [4.645, 5.259, 7.824], [0.17, 1.433, 9.694], [6.679, 3.532, 10.71], [8.104, 9.835, 4.787], [2.324, 2.954, 2.47]]}}, "run_times": ["r²SCAN response to a field in our DFT code, 4 runs (98 to 101 atoms): 25 to 31 s each on one H100."]}